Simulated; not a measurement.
{"formula": "LaYO3", "space_group": "C2", "property": "Raman spectrum", "method": {"name": "harmonic modes at Γ, from force constants, Born charges and Raman tensors by perturbation theory in r²SCAN, with Placzek's formula for a powder's areas at 532 nm and 300 K, off resonance", "program": "The DFT code, with our own scripts for the modes, their symmetries and their areas", "known_error": "In our tests on 40 insulators, half of 110 measured Raman lines were met within 1.4%, and nine in ten within 7%; the line of largest area was the one that is measured strongest in 8 of 10 crystals (whose spectra we took from memory), and no efficiency was set against a measured one."}, "notes": ["Strongest means of largest area. Widths aren't calculated, and a narrow line may stand taller.", "Only a few kinds of bond are examined in naming a mode's motion, so it may also stretch others.", "Stability away from Γ wasn't calculated.", "The remaining notes are on the crystal's structure and ground state.", "The gap in r²SCAN is typically 20 to 30% too narrow, by our tests."], "caution": "Some of these results are doubtful; see the notes after them.", "structure": {"cell": {"a": 15.567, "b": 10.954, "c": 11.018, "beta": 134.92}, "sites": [["La", "2a", 0, 0, 0], ["La", "2a", 0, 0.4953, 0], ["La", "4c", 0.0269, 0.7777, 0.7741], ["La", "4c", 0.0336, 0.278, 0.2872], ["La", "4c", 0.2481, 0.0284, 0.9665], ["Y", "2b", 0, 0.0614, 0.5], ["Y", "2b", 0, 0.559, 0.5], ["Y", "4c", 0.2437, 0.7788, 0.7382], ["Y", "4c", 0.2484, 0.2778, 0.7458], ["Y", "4c", 0.2487, 0.5279, 0.5343], ["O", "4c", 0.1081, 0.9092, 0.6978], ["O", "4c", 0.1137, 0.411, 0.5221], ["O", "4c", 0.1156, 0.6517, 0.0206], ["O", "4c", 0.1182, 0.1801, 0.7449], ["O", "4c", 0.1216, 0.1498, 0.2201], ["O", "4c", 0.122, 0.6713, 0.4853], ["O", "4c", 0.1276, 0.3681, 0.995], ["O", "4c", 0.1301, 0.8788, 0.2712], ["O", "4c", 0.1473, 0.6387, 0.769], ["O", "4c", 0.1534, 0.1329, 0.5233], ["O", "4c", 0.1536, 0.9119, 0.0278], ["O", "4c", 0.1591, 0.4181, 0.2934]], "relaxed_in": "r²SCAN", "starting_structure": "a guess, made by putting other elements into another crystal's structure, and relaxing or resizing it with learned potentials"}, "values": {"lines_allowed_by_symmetry": 117, "strongest_line_cm-1": 324, "strongest_line_percent_of_area": 14, "strongest_line_efficiency_1e-9_per_cm_per_sr": 54, "total_efficiency_1e-9_per_cm_per_sr": 390, "lines": [{"frequency_cm-1": 88, "symmetry": "A", "area_percent_of_strongest": 5, "kinetic_energy_and_motion": "La 86%"}, {"frequency_cm-1": 89, "symmetry": "B", "area_percent_of_strongest": 3, "kinetic_energy_and_motion": "La 82%"}, {"frequency_cm-1": 93, "symmetry": "A", "area_percent_of_strongest": "<1", "kinetic_energy_and_motion": "La 69%, Y 23%"}, {"frequency_cm-1": 96, "symmetry": "B", "area_percent_of_strongest": 3, "kinetic_energy_and_motion": "La 78%, Y 17%"}, {"frequency_cm-1": 99, "symmetry": "B", "area_percent_of_strongest": "<1", "kinetic_energy_and_motion": "La 60%, Y 31%"}, {"frequency_cm-1": 99, "symmetry": "A", "area_percent_of_strongest": "<1", "kinetic_energy_and_motion": "La 70%, Y 25%"}, {"frequency_cm-1": 102, "symmetry": "A", "area_percent_of_strongest": 1, "kinetic_energy_and_motion": "La 63%, Y 32%"}, {"frequency_cm-1": 102, "symmetry": "B", "area_percent_of_strongest": 2, "kinetic_energy_and_motion": "La 78%, Y 17%"}, {"frequency_cm-1": 105, "symmetry": "A", "area_percent_of_strongest": 2, "kinetic_energy_and_motion": "La 55%, Y 39%"}, {"frequency_cm-1": 107, "symmetry": "B", "area_percent_of_strongest": "<1", "kinetic_energy_and_motion": "La 67%, Y 26%"}, {"frequency_cm-1": 116, "symmetry": "B", "area_percent_of_strongest": "<1", "kinetic_energy_and_motion": "Y 59%, La 30%"}, {"frequency_cm-1": 118, "symmetry": "A", "area_percent_of_strongest": 1, "kinetic_energy_and_motion": "Y 53%, La 39%"}, {"frequency_cm-1": 126, "symmetry": "A", "area_percent_of_strongest": 18, "kinetic_energy_and_motion": "La 79%, Y 16%"}, {"frequency_cm-1": 129, "symmetry": "B", "area_percent_of_strongest": "<1", "kinetic_energy_and_motion": "La 83%"}, {"frequency_cm-1": 131, "symmetry": "B", "area_percent_of_strongest": 2, "kinetic_energy_and_motion": "La 79%, Y 16%"}, {"frequency_cm-1": 132, "symmetry": "A", "area_percent_of_strongest": 10, "kinetic_energy_and_motion": "La 74%, Y 21%"}, {"frequency_cm-1": 135, "symmetry": "B", "area_percent_of_strongest": "<1", "kinetic_energy_and_motion": "La 77%, Y 20%"}, {"frequency_cm-1": 138, "symmetry": "A", "area_percent_of_strongest": "<1", "kinetic_energy_and_motion": "La 68%, Y 28%"}, {"frequency_cm-1": 140, "symmetry": "B", "area_percent_of_strongest": "<1", "kinetic_energy_and_motion": "Y 67%, La 29%"}, {"frequency_cm-1": 142, "symmetry": "B", "area_percent_of_strongest": "<1", "kinetic_energy_and_motion": "La 51%, Y 45%"}, {"frequency_cm-1": 143, "symmetry": "A", "area_percent_of_strongest": "<1", "kinetic_energy_and_motion": "Y 65%, La 32%"}, {"frequency_cm-1": 147, "symmetry": "B", "area_percent_of_strongest": "<1", "kinetic_energy_and_motion": "Y 61%, La 32%"}, {"frequency_cm-1": 152, "symmetry": "A", "area_percent_of_strongest": 4, "kinetic_energy_and_motion": "La 56%, Y 37%"}, {"frequency_cm-1": 154, "symmetry": "B", "area_percent_of_strongest": "<1", "kinetic_energy_and_motion": "Y 63%, La 34%"}, {"frequency_cm-1": 157, "symmetry": "B", "area_percent_of_strongest": "<1", "kinetic_energy_and_motion": "Y 75%, La 19%"}, {"frequency_cm-1": 161, "symmetry": "A", "area_percent_of_strongest": 1, "kinetic_energy_and_motion": "Y 65%, La 26%"}, {"frequency_cm-1": 170, "symmetry": "B", "area_percent_of_strongest": "<1", "kinetic_energy_and_motion": "Y 56%, La 38%"}, {"frequency_cm-1": 170, "symmetry": "A", "area_percent_of_strongest": 1, "kinetic_energy_and_motion": "Y 53%, La 39%"}, {"frequency_cm-1": 172, "symmetry": "B", "area_percent_of_strongest": "<1", "kinetic_energy_and_motion": "Y 76%, La 19%"}, {"frequency_cm-1": 181, "symmetry": "A", "area_percent_of_strongest": 2, "kinetic_energy_and_motion": "Y 74%, La 18%"}, {"frequency_cm-1": 188, "symmetry": "A", "area_percent_of_strongest": "<1", "kinetic_energy_and_motion": "La 56%, Y 34%"}, {"frequency_cm-1": 189, "symmetry": "B", "area_percent_of_strongest": "<1", "kinetic_energy_and_motion": "La 57%, Y 32%"}, {"frequency_cm-1": 193, "symmetry": "A", "area_percent_of_strongest": "<1", "kinetic_energy_and_motion": "Y 58%, La 31%"}, {"frequency_cm-1": 193, "symmetry": "B", "area_percent_of_strongest": "<1", "kinetic_energy_and_motion": "La 47%, Y 42%"}, {"frequency_cm-1": 200, "symmetry": "B", "area_percent_of_strongest": "<1", "kinetic_energy_and_motion": "Y 48%, La 34%, O 17%"}, {"frequency_cm-1": 203, "symmetry": "A", "area_percent_of_strongest": "<1", "kinetic_energy_and_motion": "La 47%, Y 40%"}, {"frequency_cm-1": 206, "symmetry": "B", "area_percent_of_strongest": "<1", "kinetic_energy_and_motion": "Y 61%, O 20%, La 19%"}, {"frequency_cm-1": 207, "symmetry": "A", "area_percent_of_strongest": 1, "kinetic_energy_and_motion": "Y 61%, La 26%"}, {"frequency_cm-1": 211, "symmetry": "B", "area_percent_of_strongest": "<1", "kinetic_energy_and_motion": "Y 55%, La 35%"}, {"frequency_cm-1": 213, "symmetry": "A", "area_percent_of_strongest": 1, "kinetic_energy_and_motion": "Y 73%"}, {"frequency_cm-1": 215, "symmetry": "A", "area_percent_of_strongest": "<1", "kinetic_energy_and_motion": "Y 79%"}, {"frequency_cm-1": 218, "symmetry": "B", "area_percent_of_strongest": 1, "kinetic_energy_and_motion": "Y 70%, O 19%"}, {"frequency_cm-1": 242, "symmetry": "B", "area_percent_of_strongest": 1, "kinetic_energy_and_motion": "O 83%; stretches Y–O"}, {"frequency_cm-1": 247, "symmetry": "B", "area_percent_of_strongest": 1, "kinetic_energy_and_motion": "O 69%, Y 21%; stretches Y–O"}, {"frequency_cm-1": 251, "symmetry": "A", "area_percent_of_strongest": 2, "kinetic_energy_and_motion": "O 79%; stretches Y–O and La–O"}, {"frequency_cm-1": 253, "symmetry": "B", "area_percent_of_strongest": 1, "kinetic_energy_and_motion": "Y 47%, La 29%, O 24%"}, {"frequency_cm-1": 258, "symmetry": "A", "area_percent_of_strongest": "<1", "kinetic_energy_and_motion": "Y 56%, La 25%, O 19%"}, {"frequency_cm-1": 259, "symmetry": "B", "area_percent_of_strongest": "<1", "kinetic_energy_and_motion": "Y 48%, La 29%, O 24%"}, {"frequency_cm-1": 266, "symmetry": "A", "area_percent_of_strongest": 1, "kinetic_energy_and_motion": "O 93%; stretches Y–O"}, {"frequency_cm-1": 269, "symmetry": "B", "area_percent_of_strongest": 6, "kinetic_energy_and_motion": "O 81%, Y 16%; stretches La–O and Y–O"}, {"frequency_cm-1": 271, "symmetry": "B", "area_percent_of_strongest": 3, "kinetic_energy_and_motion": "O 84%; stretches La–O"}, {"frequency_cm-1": 274, "symmetry": "A", "area_percent_of_strongest": 2, "kinetic_energy_and_motion": "O 83%; stretches La–O and Y–O"}, {"frequency_cm-1": 277, "symmetry": "B", "area_percent_of_strongest": 2, "kinetic_energy_and_motion": "O 91%; stretches La–O and Y–O"}, {"frequency_cm-1": 277, "symmetry": "B", "area_percent_of_strongest": 1, "kinetic_energy_and_motion": "O 87%; stretches La–O and Y–O"}, {"frequency_cm-1": 280, "symmetry": "A", "area_percent_of_strongest": 2, "kinetic_energy_and_motion": "O 91%; stretches La–O and Y–O"}, {"frequency_cm-1": 281, "symmetry": "A", "area_percent_of_strongest": 6, "kinetic_energy_and_motion": "O 96%; stretches La–O and Y–O"}, {"frequency_cm-1": 285, "symmetry": "A", "area_percent_of_strongest": 3, "kinetic_energy_and_motion": "O 93%; stretches Y–O and La–O"}, {"frequency_cm-1": 286, "symmetry": "B", "area_percent_of_strongest": 3, "kinetic_energy_and_motion": "O 86%; stretches Y–O and La–O"}, {"frequency_cm-1": 287, "symmetry": "B", "area_percent_of_strongest": 9, "kinetic_energy_and_motion": "O 93%; stretches La–O"}, {"frequency_cm-1": 290, "symmetry": "B", "area_percent_of_strongest": 2, "kinetic_energy_and_motion": "O 92%; stretches La–O and Y–O"}, {"frequency_cm-1": 292, "symmetry": "A", "area_percent_of_strongest": 7, "kinetic_energy_and_motion": "O 96%; stretches La–O and Y–O"}, {"frequency_cm-1": 294, "symmetry": "A", "area_percent_of_strongest": 8, "kinetic_energy_and_motion": "O 91%; stretches Y–O and La–O"}, {"frequency_cm-1": 295, "symmetry": "B", "area_percent_of_strongest": 15, "kinetic_energy_and_motion": "O 94%; stretches La–O and Y–O"}, {"frequency_cm-1": 299, "symmetry": "A", "area_percent_of_strongest": 3, "kinetic_energy_and_motion": "O 93%; stretches La–O and Y–O"}, {"frequency_cm-1": 300, "symmetry": "B", "area_percent_of_strongest": 7, "kinetic_energy_and_motion": "O 88%; stretches Y–O and La–O"}, {"frequency_cm-1": 302, "symmetry": "A", "area_percent_of_strongest": 8, "kinetic_energy_and_motion": "O 94%; stretches La–O and Y–O"}, {"frequency_cm-1": 304, "symmetry": "B", "area_percent_of_strongest": 11, "kinetic_energy_and_motion": "O 90%; stretches La–O and Y–O"}, {"frequency_cm-1": 306, "symmetry": "A", "area_percent_of_strongest": 7, "kinetic_energy_and_motion": "O 96%; stretches La–O"}, {"frequency_cm-1": 308, "symmetry": "A", "area_percent_of_strongest": 3, "kinetic_energy_and_motion": "O 93%; stretches La–O and Y–O"}, {"frequency_cm-1": 310, "symmetry": "B", "area_percent_of_strongest": 4, "kinetic_energy_and_motion": "O 94%; stretches Y–O and La–O"}, {"frequency_cm-1": 311, "symmetry": "A", "area_percent_of_strongest": "<1", "kinetic_energy_and_motion": "O 96%; stretches La–O and Y–O"}, {"frequency_cm-1": 312, "symmetry": "B", "area_percent_of_strongest": 5, "kinetic_energy_and_motion": "O 95%; stretches Y–O and La–O"}, {"frequency_cm-1": 314, "symmetry": "B", "area_percent_of_strongest": 5, "kinetic_energy_and_motion": "O 92%; stretches Y–O and La–O"}, {"frequency_cm-1": 317, "symmetry": "B", "area_percent_of_strongest": 12, "kinetic_energy_and_motion": "O 94%; stretches Y–O and La–O"}, {"frequency_cm-1": 319, "symmetry": "A", "area_percent_of_strongest": 10, "kinetic_energy_and_motion": "O 94%; stretches La–O and Y–O"}, {"frequency_cm-1": 321, "symmetry": "A", "area_percent_of_strongest": 15, "kinetic_energy_and_motion": "O 94%; stretches La–O and Y–O"}, {"frequency_cm-1": 324, "symmetry": "B", "area_percent_of_strongest": 100, "kinetic_energy_and_motion": "O 94%; stretches La–O"}, {"frequency_cm-1": 328, "symmetry": "B", "area_percent_of_strongest": 85, "kinetic_energy_and_motion": "O 94%; stretches Y–O and La–O"}, {"frequency_cm-1": 332, "symmetry": "A", "area_percent_of_strongest": 29, "kinetic_energy_and_motion": "O 94%; stretches Y–O and La–O"}, {"frequency_cm-1": 338, "symmetry": "A", "area_percent_of_strongest": 8, "kinetic_energy_and_motion": "O 95%; stretches La–O and Y–O"}, {"frequency_cm-1": 340, "symmetry": "B", "area_percent_of_strongest": 34, "kinetic_energy_and_motion": "O 94%; stretches La–O and Y–O"}, {"frequency_cm-1": 343, "symmetry": "A", "area_percent_of_strongest": 93, "kinetic_energy_and_motion": "O 94%; stretches La–O and Y–O"}, {"frequency_cm-1": 345, "symmetry": "B", "area_percent_of_strongest": 25, "kinetic_energy_and_motion": "O 94%; stretches La–O and Y–O"}, {"frequency_cm-1": 347, "symmetry": "A", "area_percent_of_strongest": 2, "kinetic_energy_and_motion": "O 93%; stretches Y–O and La–O"}, {"frequency_cm-1": 358, "symmetry": "B", "area_percent_of_strongest": 14, "kinetic_energy_and_motion": "O 97%; stretches La–O"}, {"frequency_cm-1": 360, "symmetry": "A", "area_percent_of_strongest": 3, "kinetic_energy_and_motion": "O 97%; stretches La–O"}, {"frequency_cm-1": 363, "symmetry": "A", "area_percent_of_strongest": "<1", "kinetic_energy_and_motion": "O 92%; stretches Y–O and La–O"}, {"frequency_cm-1": 369, "symmetry": "B", "area_percent_of_strongest": 2, "kinetic_energy_and_motion": "O 97%; stretches La–O and Y–O"}, {"frequency_cm-1": 371, "symmetry": "A", "area_percent_of_strongest": 1, "kinetic_energy_and_motion": "O 97%; stretches Y–O and La–O"}, {"frequency_cm-1": 379, "symmetry": "A", "area_percent_of_strongest": 4, "kinetic_energy_and_motion": "O 97%; stretches La–O and Y–O"}, {"frequency_cm-1": 385, "symmetry": "B", "area_percent_of_strongest": 10, "kinetic_energy_and_motion": "O 97%; stretches Y–O and La–O"}, {"frequency_cm-1": 387, "symmetry": "A", "area_percent_of_strongest": 7, "kinetic_energy_and_motion": "O 97%; stretches Y–O and La–O"}, {"frequency_cm-1": 389, "symmetry": "B", "area_percent_of_strongest": 4, "kinetic_energy_and_motion": "O 98%; stretches Y–O and La–O"}, {"frequency_cm-1": 390, "symmetry": "B", "area_percent_of_strongest": 6, "kinetic_energy_and_motion": "O 98%; stretches Y–O and La–O"}, {"frequency_cm-1": 398, "symmetry": "A", "area_percent_of_strongest": "<1", "kinetic_energy_and_motion": "O 98%; stretches Y–O and La–O"}, {"frequency_cm-1": 401, "symmetry": "B", "area_percent_of_strongest": 2, "kinetic_energy_and_motion": "O 99%; stretches La–O and Y–O"}, {"frequency_cm-1": 406, "symmetry": "A", "area_percent_of_strongest": 6, "kinetic_energy_and_motion": "O 99%; stretches Y–O"}, {"frequency_cm-1": 407, "symmetry": "B", "area_percent_of_strongest": 2, "kinetic_energy_and_motion": "O 98%; stretches Y–O"}, {"frequency_cm-1": 415, "symmetry": "B", "area_percent_of_strongest": "<1", "kinetic_energy_and_motion": "O 98%; stretches La–O"}, {"frequency_cm-1": 427, "symmetry": "B", "area_percent_of_strongest": 1, "kinetic_energy_and_motion": "O 99%; stretches Y–O and La–O"}, {"frequency_cm-1": 427, "symmetry": "A", "area_percent_of_strongest": 3, "kinetic_energy_and_motion": "O 98%; stretches Y–O and La–O"}, {"frequency_cm-1": 429, "symmetry": "B", "area_percent_of_strongest": 2, "kinetic_energy_and_motion": "O 99%; stretches Y–O and La–O"}, {"frequency_cm-1": 485, "symmetry": "A", "area_percent_of_strongest": "<1", "kinetic_energy_and_motion": "O 95%; stretches La–O"}, {"frequency_cm-1": 489, "symmetry": "A", "area_percent_of_strongest": "<1", "kinetic_energy_and_motion": "O 95%; stretches Y–O"}, {"frequency_cm-1": 490, "symmetry": "B", "area_percent_of_strongest": "<1", "kinetic_energy_and_motion": "O 95%; stretches Y–O and La–O"}, {"frequency_cm-1": 498, "symmetry": "B", "area_percent_of_strongest": 2, "kinetic_energy_and_motion": "O 95%; stretches Y–O and La–O"}, {"frequency_cm-1": 520, "symmetry": "A", "area_percent_of_strongest": "<1", "kinetic_energy_and_motion": "O 95%; stretches La–O"}, {"frequency_cm-1": 521, "symmetry": "B", "area_percent_of_strongest": "<1", "kinetic_energy_and_motion": "O 94%; stretches Y–O and La–O"}, {"frequency_cm-1": 523, "symmetry": "B", "area_percent_of_strongest": "<1", "kinetic_energy_and_motion": "O 94%; stretches La–O"}, {"frequency_cm-1": 523, "symmetry": "A", "area_percent_of_strongest": 3, "kinetic_energy_and_motion": "O 100%; stretches Y–O"}, {"frequency_cm-1": 532, "symmetry": "A", "area_percent_of_strongest": "<1", "kinetic_energy_and_motion": "O 99%; stretches Y–O"}, {"frequency_cm-1": 534, "symmetry": "A", "area_percent_of_strongest": 2, "kinetic_energy_and_motion": "O 99%; stretches La–O"}, {"frequency_cm-1": 545, "symmetry": "A", "area_percent_of_strongest": "<1", "kinetic_energy_and_motion": "O 96%; stretches La–O and Y–O"}, {"frequency_cm-1": 549, "symmetry": "B", "area_percent_of_strongest": 8, "kinetic_energy_and_motion": "O 96%; stretches Y–O and La–O"}, {"frequency_cm-1": 552, "symmetry": "A", "area_percent_of_strongest": 7, "kinetic_energy_and_motion": "O 96%; stretches Y–O"}, {"frequency_cm-1": 556, "symmetry": "A", "area_percent_of_strongest": 5, "kinetic_energy_and_motion": "O 97%; stretches La–O and Y–O"}, {"frequency_cm-1": 556, "symmetry": "B", "area_percent_of_strongest": 9, "kinetic_energy_and_motion": "O 97%; stretches La–O and Y–O"}], "optical_modes_by_where_symmetry_allows_them": {"Raman and infrared": "57A + 60B"}, "mean_electronic_permittivity": 3.9}, "ground_state": {"method": "r²SCAN", "program": "dft", "energy_above_hull_meV_per_atom": 29, "magnetic_order": "none"}, "notes_on_the_results": {"notes": ["The line at 343 cm⁻¹ is 93% as strong as the strongest, so a small error could make them change places.", "In the vibration at 324 cm⁻¹, with the largest move of an atom taken as 0.1 Å, the first-order changes of length include −0.05 to +0.05 Å for Y–O (2.26 to 2.38 Å long, and changing most at 2.28) and −0.10 to +0.10 Å for La–O (2.35 to 2.50 Å long, and changing most at 2.42).", "For the three strongest lines, the sites with at least 15% of the kinetic energy are: O9 (18%) in the B line at 324 cm⁻¹; O7 (18%) in the A line at 343 cm⁻¹; none in the B line at 328 cm⁻¹. An element's sites are numbered in the structure's order.", "Polar modes are given at their transverse frequencies, with only the Raman area that is scattered within about 15 cm⁻¹ of those. Their longitudinal and oblique waves scatter at other frequencies, up to 580 cm⁻¹, and are left out of the lines, the total and the shares.", "The remaining notes are on the crystal's structure and ground state.", "Another structure of this formula, one from the Materials Project in space group Pnma, lies 13 meV per atom below the crystal."]}, "run_times": {"this_property": ["r²SCAN DFPT Γ-point phonons, permittivity and Born charges with their ground state (40 atoms, 16 k-points, further k-points of its own for the field's response): 2.9 min on 16 vCPUs (AMD EPYC).", "r²SCAN DFPT Raman tensors and χ⁽²⁾ with their ground state (40 atoms, 2×2×2 k-mesh, further k-points of its own for the field's response): 3.0 min on 16 vCPUs (AMD EPYC).", "Together these used 93 vCPU-minutes."]}}